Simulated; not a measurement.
{"formula": "GaAl4P5", "space_group": "Imm2", "property": "doping limits", "method": {"name": "r²SCAN supercells of the charged native defects, at one k-point, corrected for their size, and set against HSE06's band edges", "program": "VASP 6.6.1, with our DFT code for the band edges and the permittivity, and pydefect 0.10.1 for the correction", "known_error": "Where two crystals' limits differed by 0.75 eV or more, the one with the lower value had reached the higher measured carrier density in 26 of 26 p-type pairs, mostly against three oxides, and 36 of 47 n-type ones, and in wide gaps the limits can be too hopeful by 0.7 eV or more."}, "notes": ["The limits are from vacancies of Ga, Al and P; interstitial Ga, Al and P; the antisites P on Ga, P on Al, Ga on P, Ga on Al and Al on P. Net charges are in brackets, with any spin. With its electrons paired, each is taken at its usual charges, or, if it has none, at growing charges of both signs, up to one that is too great for it, and beyond 4 only as far as its ions' full charges lead. Unpaired electrons are tried where one of those states has a level for them. A listed state needn't be the defect's stable one anywhere in the gap, and at a high charge may include carriers that the host traps beside it. The supercell has 50 atoms, and its images lie 9.5 Å apart. There, at one mean-value k-point, away from Γ, VASP relaxed 65 defect structures with PBEsol, and then, with r²SCAN, each defect's best at each charge that it held. A relaxation stops, often at its first step in the second functional, once it is predicted to gain under 4 meV more in the first or 8 meV in the second, and that gain is counted. One that runs out of steps may have up to 50 meV left. The size correction (after Kumagai and Oba) uses a static permittivity of 9.9.", "A limit is the Fermi level at which the first of these native defects costs nothing, and says nothing of whether a dopant dissolves or is shallow.", "The remaining notes are on the crystal's structure and ground state.", "The gap in r²SCAN is typically 20 to 30% too narrow, by our tests."], "structure": {"cell": {"a": 3.873, "b": 19.354, "c": 5.471}, "sites": [["Ga", "2a", 0, 0, 0], ["Al", "4d", 0, 0.1998, 0.0002], ["Al", "4d", 0, 0.4002, 0], ["P", "2b", 0, 0.5, 0.7497], ["P", "4d", 0, 0.0999, 0.7497], ["P", "4d", 0, 0.3, 0.7502]], "relaxed_in": "r²SCAN", "starting_structure": "a guess, made by putting other elements into another crystal's structure, and relaxing or resizing it with learned potentials"}, "values": {"host_band_gap_eV": 2.27, "p_type_limit_above_valence_band_eV": -0.15, "n_type_limit_below_conduction_band_eV": -0.71, "growth_for_these_limits": "the best for each doping"}, "ground_state": {"method": "r²SCAN", "program": "our DFT code", "energy_above_hull_meV_per_atom": 2, "magnetic_order": "none"}, "notes_on_the_results": {"notes": ["Aligned by the mean electrostatic potential, HSE06's valence-band top lies 0.31 eV below r²SCAN's, and its conduction-band bottom 0.05 eV above r²SCAN's, whose gap is 1.91 eV with the supercell's settings. The chemical potentials are bounded by the crystal's competing phases, calculated in our DFT code with r²SCAN at 0 K. Any lower form of its own formula is ignored. These energies put the crystal 2 meV per atom above its competing phases of other formulas, which is within the functional's error, so it is taken as level with them, which narrows the chemical potentials' range or fixes them.", "p-type limit: −0.15 eV, counted from the valence-band top into the gap, and so inside the band. Only with the Fermi level there would interstitial Al (3+) and P on Al (2+) cost nothing. By HSE06's edges that is too near the edge to tell whether p-type doping is hindered. This is with chemical potentials, counted from the elements at 0 K, of −0.50 eV for Ga, −0.94 eV for Al and −0.55 eV for P, in equilibrium with solid AlP from the Materials Project and solid GaP from the Materials Project.", "In that growth, with the Fermi level at the valence-band top, the formation energies, in the order in which the donors would pin it, are 0.44 eV for interstitial Al (3+), 0.30 eV for P on Al (2+), 0.32 eV for P on Ga (2+), 1.02 eV for interstitial Ga (3+), 1.34 eV for the P vacancy (3+), 1.68 eV for interstitial Ga (2+, spin 1/2), 1.70 eV for interstitial Al (2+, spin 1/2), 1.74 eV for the P vacancy (2+, spin 1/2), 2.94 eV for interstitial P (3+), 2.98 eV for interstitial P (2+, spin 1/2), 1.56 eV for P on Ga (+, spin 1/2), 1.57 eV for P on Al (+, spin 1/2), 2.08 eV for the P vacancy (+), 2.17 eV for interstitial Ga (+) and 2.93 eV for interstitial P (+). Where a defect costs more at a greater charge, by these energies it never takes that charge with the Fermi level in the gap. Interstitial Al (3+) has 4 P at 2.34 Å.", "n-type limit: −0.71 eV, counted from the conduction-band bottom into the gap, and so inside the band. Only with the Fermi level there would the Ga vacancy (3−) and Ga on P (2−) cost nothing. This is with chemical potentials, counted from the elements at 0 K, of −0.16 eV for Ga, −0.60 eV for Al and −0.89 eV for P, in equilibrium with solid AlP from the Materials Project and solid GaP from the Materials Project.", "In that growth, with the Fermi level at the conduction-band bottom, the formation energies, in the order in which the acceptors would pin it, are 2.14 eV for the Ga vacancy (3−), 1.42 eV for Ga on P (2−), 2.15 eV for the Al vacancy (3−), 3.37 eV for the P vacancy (3−), 2.65 eV for the Ga vacancy (2−, spin 1/2), 2.67 eV for Al on P (2−), 2.68 eV for the Al vacancy (2−, spin 1/2), 3.00 eV for the P vacancy (2−, spin 1/2), 1.74 eV for Ga on P (−, spin 1/2), 6.13 eV for interstitial P (3−), 2.72 eV for the P vacancy (−), 5.49 eV for interstitial P (2−, spin 1/2), 2.88 eV for Al on P (−, spin 1/2) and 3.60 eV for interstitial P (−). Where a defect costs more at a greater charge, by these energies it never takes that charge with the Fermi level in the gap. Around the Ga vacancy (3−), its 4 nearest P (at first 2.37 Å away) move about 0.1 Å inwards.", "Ga on Al (2−) and Ga on Al (−) are left out, since each doesn't hold that charge here, and gives electrons to the conduction band or to distant atoms. Whether a defect holds a charge was tested only in PBEsol or r²SCAN, so a state that is left out might be held with the Fermi level between r²SCAN's band edge and HSE06's. The n-type limit lies beyond r²SCAN's own band edge, so such a state could pin the Fermi level sooner. Far inside a band, a charge state that wasn't calculated can form first. So may one that the defect doesn't hold at the band's edge. Such a limit can therefore be too hopeful, by up to about 1 eV."]}, "run_times": {"this_property": ["Our DFT code, r²SCAN single point (10 atoms, 48 k-points): 7 s on 4 vCPUs (AMD EPYC).", "Our DFT code, HSE06 single point with band energies (10 atoms, 64 k-points, bands at 2 k-points): 63 s on 16 vCPUs (AMD EPYC).", "Our DFT code, r²SCAN single point with band energies (10 atoms, 144 k-points, bands at 4 k-points): 11 s on 4 vCPUs (AMD EPYC).", "Our DFT code, r²SCAN DFPT Γ-point phonons, permittivity and Born charges with their ground state (10 atoms, 80 k-points, further k-points of its own for the field's response): 35 s on 16 vCPUs (AMD EPYC).", "pydefect, finite-size charge corrections, 94 runs: 1 to 3 s each on 4 vCPUs, summing to 3.3 min.", "Its runs, timed or not, include those on the perfect crystal, and any on an element, but not those behind its hull of competing phases."]}}